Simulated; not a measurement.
{"formula": "Ca2ZrO4", "space_group": "Pbam", "property": "surface energy and band edges", "of": {"face": "(1 1 1)", "termination": "2 O, with CaO at 0.24 Å beneath it as cut"}, "method": {"name": "r²SCAN on a slab, with HSE06 for the band edges that are marked so", "program": "dft", "known_error": "In our tests on ten faces, ionisation energies were on average 0.4 eV off in HSE06 and 0.8 in r²SCAN, and up to 1.1 and 1.7 too low (MgO), and seven faces' affinities 0.3 and 0.4 eV off on average, and up to 0.9 and 1.2; the surface energy is untested."}, "notes": ["The band edges are the crystal's own, and leave out the face's states in the gap.", "The cut breaks 14.8 Ca–O (2.36 to 2.87 Å) and 5.9 Zr–O (2.15 Å) bonds per nm², for the two new faces together.", "The slab is bare and stoichiometric. A learned potential (PET-OMat) chose its cut and starting positions, from which r²SCAN relaxed it, with its middle held. A reconstruction may have been missed.", "The remaining notes are on the crystal's structure and ground state.", "The gap in r²SCAN is typically 20 to 30% too narrow, by our tests."], "caution": "Some of these results are doubtful; see the notes after them.", "structure": {"cell": {"a": 5.716, "b": 9.854, "c": 3.289}, "sites": [["Ca", "4g", 0.0667, 0.3197, 0], ["Zr", "2b", 0, 0, 0.5], ["O", "4g", 0.2293, 0.0439, 0], ["O", "4h", 0.1389, 0.8055, 0.5]], "relaxed_in": "r²SCAN", "starting_structure": "a calculated one from the Open Quantum Materials Database", "slab": {"atoms": 84, "thickness_A": 16.4, "surface_cell": {"a": 6.59, "b": 10.39, "gamma": 80.9}}}, "values": {"surface_energy_J_per_m2": 1.17, "ionisation_energy_eV": 5.3, "electron_affinity_eV": 0.93, "ionisation_energy_hse06_eV": 5.99, "electron_affinity_hse06_eV": 0.53, "gap_at_face_eV": 3.64, "filled_surface_states_above_valence_top_eV": 0.26, "empty_surface_states_below_conduction_bottom_eV": 0.47, "tensile_surface_stress_averaged_over_directions_N_per_m": 0.2, "outer_atoms_move_out_from_slab_middle_A": {"O": {"least": -0.26, "greatest": -0.08}}}, "ground_state": {"method": "r²SCAN", "program": "dft", "energy_above_hull_meV_per_atom": 0, "magnetic_order": "none"}, "notes_on_the_results": {"notes": ["The lowest of the face's empty states lies only 1.40 eV under the vacuum level, and so may reach well outside the face.", "The remaining notes are on the crystal's structure and ground state.", "Learned potentials relaxed some other structures of this formula and put them higher, and DFT didn't calculate them, so one may still be lower."]}, "run_times": {"this_property": ["The learned potential PET-OMat, first guess at the structure, which DFT may not use (14 atoms): 8 s on 4 vCPUs (Intel Xeon).", "The learned potential PET-OMat, screening and relaxations of candidate slabs, 3 runs (at most 128 atoms): from 69 s (1 face) to 6.7 min (13 faces) on 16 vCPUs (AMD EPYC), summing to 9.0 min.", "r²SCAN relaxation in a fixed cell, 6 runs (cell with vacuum): from 15 s (28 atoms, 15 k-points, 5 steps) to 40 s (84 atoms, 6 k-points, 6 steps) on 16 vCPUs (AMD EPYC), summing to 2.6 min.", "r²SCAN single point, 6 runs (cell with vacuum): from 18 s (56 atoms, 4 k-points) to 35 s (70 atoms, 14 k-points) on 16 vCPUs (AMD EPYC), summing to 2.9 min.", "r²SCAN single point, 6 runs: from 10 s (14 atoms, 72 k-points) to 57 s (28 atoms, 28 k-points, cell with vacuum) on 4 vCPUs (AMD EPYC), summing to 2.6 min.", "r²SCAN single point with band energies, 3 runs (cell with vacuum): from 52 s (70 atoms, 14 k-points, bands at 23 k-points) to 78 s (84 atoms, 8 k-points, bands at 17 k-points) on 16 vCPUs (AMD EPYC), summing to 3.4 min.", "r²SCAN single point with band energies, 2 runs (14 atoms, bands at 1 k-point): 7 s (30 k-points) and 10 s (48 k-points) on 4 vCPUs (AMD EPYC).", "HSE06 single point with band energies (14 atoms, 30 k-points, bands at 1 k-point): 12 s on 16 vCPUs (AMD EPYC).", "HSE06 single point, 3 runs (cell with vacuum): from 2.7 min (28 atoms, 12 k-points) to 20 min (56 atoms, 4 k-points) on 16 vCPUs (AMD EPYC), summing to 38 min.", "Together these used 15 vCPU-hours.", "These runs were for 3 cuts of its faces together."]}}